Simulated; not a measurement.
{"formula": "Ir2VTe6", "space_group": "C2/m", "property": "magnetic ground state among collinear orders", "method": {"name": "r²SCAN", "program": "dft", "known_error": "On metals of V to Ni other than oxides and halides in our tests, it told rightly whether a magnet has a net moment or is an antiferromagnet in 82 of 96, made strong magnets' net moments 14% too large on average, and gave moments to 13 of 22 that have no magnetic order. Its competing phases and elements may have used any of our builds. Put on one zero, their energies agreed within 0.13 meV per atom in nine of ten, but about one magnetic run in fifty ended in another state."}, "notes": ["The moments are spins alone, and a site's is that within a sphere whose radius is about 0.4 of its atom's shortest bond.", "A label such as Te1 counts that element's sites, in the structure's order.", "The values with spin–orbit coupling rest on a further run, with no atom moved and the spins started along c. All the others leave it out.", "Plain r²SCAN's moments in the antiferromagnetic metals that we tested were about right where the measured ones are large, but 1 to 2 μB too high where those are about 2 μB or less. Plain r²SCAN also gives moments, small or large, to many metals that have no magnetic order."], "caution": "Some of these results are doubtful; see the notes after them.", "values": {"magnetic_order": "antiferromagnetic", "kind_of_order_is_decided_in_this_method": true, "net_moment_μB_per_formula_unit": 0.0, "site_moments_μB": {"V": [2.11, -2.11], "Te1": [0.1, -0.1], "Te3": [0.08, -0.08]}, "with_spin_orbit": {"sizes_of_spin_moments_μB": {"V": 2.12}}, "without_it_on_the_same_k_points": {"sizes_of_spin_moments_μB": {"V": 2.11}}, "list_of_orders": [{"order": "the ground state's order (spins opposed in none of the V–V pairs at 4.05 Å, all at 5.55 Å and all at 10.24 Å)", "energy_meV_per_magnetic_atom": -69}, {"order": "spins opposed in none of the V–V pairs at 4.05 Å, all at 5.55 Å and half at 10.24 Å", "energy_meV_per_magnetic_atom": -57}, {"order": "spins opposed in all of the V–V pairs at 4.05 Å, none at 5.55 Å and half at 10.24 Å", "energy_meV_per_magnetic_atom": -40}, {"order": "spins opposed in none of the V–V pairs at 4.05 Å, all at 5.55 Å and none at 10.24 Å", "energy_meV_per_magnetic_atom": -39}, {"order": "parallel spins", "energy_meV_per_magnetic_atom": 0}]}, "structure": {"cell": {"a": 20.133, "b": 4.05, "c": 5.53, "beta": 90.97}, "sites": [["Ir", "4i", 0.3382, 0, 0.4768], ["V", "2a", 0, 0, 0], ["Te", "4i", 0.1205, 0, 0.7908], ["Te", "4i", 0.2148, 0, 0.2736], ["Te", "4i", 0.4545, 0, 0.7062]], "relaxed_in": "r²SCAN", "starting_structure": "a calculated one from the Open Quantum Materials Database"}, "ground_state": {"method": "r²SCAN", "program": "dft", "energy_above_hull_meV_per_atom": 31}, "notes_on_the_results": {"notes": ["By their coarse meshes of k-points, the list's energies can be several meV off.", "Spins are parallel out to 4.05 Å, and opposed in all of the V–V pairs at 5.53 Å and in all at 6.85 Å.", "This is the lowest state found from nine collinear starts. The list's distances and energies, per V, are from rougher runs with fewer k-points, on the structure relaxed from parallel spins. With the two compared states relaxed and with the full k-points, this state lies 71 meV per V below parallel spins. The list leaves out further states, from −34 up.", "By our own fit to the orders' energies, the couplings compete. So a non-collinear order, which this search leaves out, may be lower."]}}